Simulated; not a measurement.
{"formula": "Li3FeCuH6", "space_group": "R-3m", "property": "band gap", "method": {"name": "HSE06, without phonons or spin–orbit coupling, but for the values that name the coupling", "program": "dft", "known_error": "In our tests on eight compounds of Cr, Fe, Co or Ni without moments, HSE06's gap was always wider than the measured one, by 0.5 to 2.3 eV, about as much as it lay above plain r²SCAN's."}, "notes": ["If this gap lies between the filled and the empty d levels of Fe, HSE06 may overstate it, since in pyrite it sets such levels over 1 eV farther apart than GW does (Zhang and Jiang, 2021, Front. Chem. 9, 747972).", "Coordinates of k are in the reciprocal axes of the conventional cell.", "The remaining notes are on the crystal's structure and ground state.", "r²SCAN puts the magnetic metals Cr, Fe and Co too low in energy beside many of their compounds, so this crystal's energy above the hull may be too high."], "values": {"band_gap_eV": 3.29, "gap_type": "indirect", "valence_top_at": "zone-boundary point k = (0.5, 0.5, 0)", "conduction_bottom_at": "zone-boundary point k = (0, 1, 0.5)", "least_direct_gap_eV": 3.53, "least_direct_gap_at": "zone-boundary point k = (0, 1, 0.5)", "band_gap_with_spin_orbit_eV": 3.28}, "structure": {"cell": {"a": 8.201, "c": 4.787}, "sites": [["Li", "9d", 0.5, 0, 0.5], ["Fe", "3a", 0, 0, 0], ["Cu", "3b", 0, 0, 0.5], ["H", "18h", 0.0908, 0.9092, 0.1966]], "relaxed_in": "r²SCAN", "starting_structure": "a calculated one, made by putting other elements into a structure from the Materials Project or the Crystallography Open Database and relaxing it with the learned potential PET-OMat"}, "ground_state": {"method": "r²SCAN", "program": "dft", "energy_above_hull_meV_per_atom": 48, "band_gap_eV": 1.51, "magnetic_order": "none"}, "notes_on_the_results": {"notes": ["The gap with spin–orbit coupling is HSE06's, less the 0.01 eV that the coupling takes from the gap in r²SCAN on this structure."]}, "run_times": {"this_property": ["HSE06 single point with band energies (11 atoms, 5×5×5 k-mesh, bands at 3 k-points): 15 s on 16 vCPUs (Intel Xeon).", "r²SCAN+SOC single point with band energies (11 atoms, 5×5×5 k-mesh, with a search for the band edges over many further k-points): 5 s on 16 vCPUs (Intel Xeon).", "Together these used 5.3 vCPU-minutes.", "Of these, the runs added for a study of the band edges with spin–orbit coupling (methods run: r²SCAN+SOC) used 80 vCPU-seconds.", "A calculation may also rest on runs that weren't added for it."]}}